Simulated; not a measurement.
{"formula": "K2NaInBr4", "space_group": "P2/m", "property": "spin–orbit splittings at the band edges", "method": {"name": "r²SCAN with spin–orbit coupling", "program": "dft", "known_error": "In our tests on 11 semiconductors with no atom heavier than tellurium, r²SCAN's split-off energies were typically 5% under the measured ones (in Carrier and Wei, arXiv:cond-mat/0403409), while its gaps are usually too narrow, and its spin splittings have had only one test against measurement (Sakano et al., arXiv:1205.3005)."}, "notes": ["The bands, and so the gap, were made self-consistent with spin–orbit coupling, with no atom moved.", "The crystal has an inversion, which with time reversal keeps every level twofold, so no band's spins are split.", "Coordinates of k are in the reciprocal axes of the conventional cell.", "The remaining notes are on the crystal's structure and ground state.", "The gap of a halide in r²SCAN+rVV10 is typically 25 to 35% too narrow, by our tests."], "structure": {"cell": {"a": 7.772, "b": 4.516, "c": 7.966, "beta": 109.18}, "sites": [["K", "1a", 0, 0, 0], ["K", "1f", 0, 0.5, 0.5], ["Na", "1e", 0.5, 0.5, 0], ["In", "1g", 0.5, 0, 0.5], ["Br", "2m", 0.2663, 0, 0.7694], ["Br", "2n", 0.2575, 0.5, 0.2349]], "relaxed_in": "r²SCAN+rVV10", "starting_structure": "a calculated one from the Alexandria database"}, "values": {"r²SCAN_gap_without_the_coupling_eV": 3.2, "r²SCAN_gap_with_the_coupling_eV": 3.17, "valence_top_at": "zone-boundary point k = (0, 0, 0.5)", "conduction_bottom_at": "zone-boundary point k = (0.5, 0, 0)", "valence_spin_splitting_meV": 0, "valence_spin_splitting_coefficient_α_eV_Å": 0, "conduction_spin_splitting_meV": 0, "conduction_spin_splitting_coefficient_α_eV_Å": 0}, "ground_state": {"method": "r²SCAN+rVV10", "program": "dft", "energy_above_hull_meV_per_atom": 42, "magnetic_order": "none"}, "notes_on_the_results": {"notes": ["Without the coupling, neither edge is a threefold level that lies clear of the other bands, so no split-off energy is given."]}, "run_times": {"this_property": ["r²SCAN single point, 2 runs (8 atoms): 9 s (32 k-points) and 14 s (144 k-points) on 4 vCPUs (Intel Xeon).", "r²SCAN single point with band energies, 2 runs (8 atoms, 32 k-points): 10 s (bands at 19 k-points) and 14 s (bands at 96 k-points) on 4 vCPUs (Intel Xeon).", "r²SCAN+SOC single point with band energies (8 atoms, 32 k-points, with a search for the band edges over many further k-points): 6 s on 16 vCPUs (AMD EPYC).", "Together these used 4.7 vCPU-minutes."]}}